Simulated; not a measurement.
{"formula": "Cs2HgI2Br2", "space_group": "P2_1/m", "property": "electric field gradients and quadrupole couplings", "method": {"name": "r²SCAN+rVV10", "program": "dft", "known_error": "These runs use's own PAW data, which differ from the ground state's."}, "notes": ["The gradients are for atoms at rest. Vzz is the tensor's principal value of largest size. A coupling is the size of eQVzz/h, for the isotope's tabulated quadrupole moment Q (Stone, IAEA, INDC(NDS)-0833, 2021). A site's number counts its element's sites in the structure's order.", "Spin–orbit coupling is left out, which can move the gradients at and beside Hg and I. In our tests it moved some heavy elements' by next to nothing, and Bi's in Bi₂Se₃ by over half.", "We haven't compared a gradient at Hg with measurement, so the known error doesn't cover it.", "The remaining notes are on the crystal's structure and ground state.", "The gap of a halide in r²SCAN+rVV10 is typically 25 to 35% too narrow, by our tests.", "With spin–orbit coupling a gap in r²SCAN+rVV10 is usually too narrow, so it needn't be nearer the real one than the gap without."], "values": {"sites": {"Cs1": {"Vzz_1e21_V_per_m2": -5.1, "asymmetry": 0.24, "isotope": "133Cs", "quadrupole_coupling_size_MHz": 0.423, "highest_NQR_line_MHz": 0.09}, "Cs2": {"Vzz_1e21_V_per_m2": 4.02, "asymmetry": 0.61, "isotope": "133Cs", "quadrupole_coupling_size_MHz": 0.334, "highest_NQR_line_MHz": 0.069}, "Hg": {"Vzz_1e21_V_per_m2": -10.1, "asymmetry": 0.63, "Vzz_axis": "at 87° to its shortest bond (to Br)", "isotope": "201Hg", "quadrupole_coupling_size_MHz": 94.4, "highest_NQR_line_MHz": 50.2}, "I1": {"Vzz_1e21_V_per_m2": 53.7, "asymmetry": 0.08, "isotope": "127I", "quadrupole_coupling_size_MHz": 894, "highest_NQR_line_MHz": 268}, "I2": {"Vzz_1e21_V_per_m2": 50.9, "asymmetry": 0.01, "isotope": "127I", "quadrupole_coupling_size_MHz": 846, "highest_NQR_line_MHz": 254}, "Br": {"Vzz_1e21_V_per_m2": 23.3, "asymmetry": 0.08, "isotope": "79Br", "quadrupole_coupling_size_MHz": 174, "highest_NQR_line_MHz": 87.2}}}, "structure": {"cell": {"a": 7.734, "b": 7.808, "c": 10.54, "beta": 110.24}, "sites": [["Cs", "2e", 0.1953, 0.25, 0.0452], ["Cs", "2e", 0.2282, 0.25, 0.5617], ["Hg", "2e", 0.7716, 0.25, 0.1975], ["I", "2e", 0.6026, 0.25, 0.3885], ["I", "2e", 0.6146, 0.25, 0.9181], ["Br", "4f", -0.0189, 0.4919, 0.7384]], "relaxed_in": "r²SCAN+rVV10", "starting_structure": "a calculated one, made by putting other elements into a structure from the Materials Project or the Crystallography Open Database and relaxing it with the learned potential PET-OMat"}, "ground_state": {"method": "r²SCAN+rVV10", "program": "dft", "energy_above_hull_meV_per_atom": 0, "magnetic_order": "none"}, "run_times": {"this_property": ["r²SCAN+rVV10 single point with electric field gradients (14 atoms, 72 k-points): 30 s on 4 vCPUs (Intel Xeon)."]}}